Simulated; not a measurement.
{"formula": "Al4C2SeS", "space_group": "I-4", "property": "point defect", "of": {"defect": "S vacancy"}, "method": {"name": "DD-RSH-CAM supercell at one k-point, with the atoms held where r²SCAN left them after a search in PBEsol, and corrected for its size", "program": "VASP 6.6.1, with our DFT code for the band gap and the permittivities, and pydefect 0.10.1 for the correction", "known_error": "Seven anion vacancies' levels were 0.2 eV from measured ones on average."}, "notes": ["Charges from +2 to 0 were calculated, in a supercell of 64 atoms whose images lie 10.2 Å apart. There, at one mean-value k-point, away from Γ, VASP relaxed seven defect structures with PBEsol, and then, with r²SCAN, the best at each charge that the defect held. A relaxation stops, often at its first step in the second functional, once it is predicted to gain under 4 meV more in the first or 8 meV in the second, and that gain is counted. One that runs out of steps may have up to 50 meV left. The size correction (after Kumagai and Oba) uses a static permittivity of 9.1 to 10.9 by axis.", "The remaining notes are on the crystal's structure and ground state.", "The gap in r²SCAN is typically 20 to 30% too narrow, by our tests."], "caution": "Some of these results are doubtful; see the notes after them.", "structure": {"cell": {"a": 5.099, "c": 9.741}, "sites": [["Al", "8g", 0.1685, 0.2448, 0.1273], ["C", "2a", 0, 0, 0], ["C", "2c", 0, 0.5, 0.25], ["Se", "2b", 0, 0, 0.5], ["S", "2d", 0, 0.5, 0.75]], "relaxed_in": "r²SCAN", "starting_structure": "a calculated one from the Open Quantum Materials Database"}, "values": {"host_band_gap_eV": 2.62, "stable_charges": [2, 1, 0], "further_charges_may_be_stable": true, "transition_levels": [{"charges": "+2/+1", "above_valence_band_eV": 1.67, "below_conduction_band_eV": 0.95}, {"charges": "+1/0", "above_valence_band_eV": 1.85, "below_conduction_band_eV": 0.77}]}, "ground_state": {"method": "r²SCAN", "program": "our DFT code", "energy_above_hull_meV_per_atom": 8, "magnetic_order": "none"}, "notes_on_the_results": {"notes": ["VASP then ran DD-RSH-CAM on three of the defect's structures and on the perfect cell, with the atoms held. Those are the states that were stable in r²SCAN or might become so, and the hybrid hasn't tested any other charge. The valence-band top is the perfect cell's highest level, moved by r²SCAN's step from its k-point to the true top, and the gap of 2.6 eV is DD-RSH-CAM's by our DFT code. DD-RSH-CAM's share of exact exchange falls from 100% at short range to 16% at long range, which is the inverse of the crystal's electronic permittivity, and is half way between at 0.4 Å.", "As the Fermi level rises through the gap, the defect's charge goes from +2 to +1, then 0. (+2/+1) lies 1.67 eV above the valence-band top and 0.95 eV below the conduction-band bottom. (+1/0) lies 1.85 eV above the valence-band top and 0.77 eV below the conduction-band bottom. No negative state was found to be stable in the gap.", "Counting from the valence-band top, the study from r²SCAN's energies, in HSE06's gap of 2.3 eV, has (+2/+1) at 1.47 eV; (+1/0) at 1.70 eV. That puts (+2/+1) 0.82 eV and (+1/0) 0.59 eV below HSE06's conduction-band bottom.", "At a charge of +2, its 4 nearest Al (at first 2.42 Å away) move about 0.35 Å outwards. At a charge of +1, with one unpaired electron and 41% of the atoms' spin on four Al, its 4 nearest Al (at first 2.42 Å away) move about 0.15 Å outwards. At a charge of 0, its 4 nearest Al (at first 2.42 Å away) move about 0.05 Å inwards.", "No run was made at a negative charge, since the search stops where PBEsol shows no level of the defect's own for more electrons, so such a state isn't ruled out.", "The charge +1 is stable by only 0.09 eV, which is within this method's error, so it may not be stable at all."]}, "run_times": {"this_property": ["Our DFT code, r²SCAN DFPT permittivity and Born charges with their ground state (8 atoms, 128 k-points, further k-points of its own for the field's response): 11 s on 16 vCPUs (AMD EPYC).", "Our DFT code, RPA@r²SCAN dielectric matrix at one q-point with its ground state (8 atoms, 9 k-points, 1,137 empty bands, 150 eV screening cutoff): 17 s on 16 vCPUs (AMD EPYC).", "Our DFT code, DD-RSH-CAM single point (8 atoms, 75 k-points): 24 s on 16 vCPUs (AMD EPYC).", "Our DFT code, DD-RSH-CAM's screened stand-in single point with band energies (8 atoms, 75 k-points, bands at 2 k-points): 33 s on 16 vCPUs (AMD EPYC).", "Our DFT code, r²SCAN single point (8 atoms, 75 k-points): 5 s on 4 vCPUs (AMD EPYC).", "Our DFT code, HSE06 single point with band energies (8 atoms, 75 k-points, bands at 2 k-points): 40 s on 16 vCPUs (AMD EPYC).", "Our DFT code, r²SCAN single point with band energies (8 atoms, 128 k-points, bands at 4 k-points): 7 s on 4 vCPUs (AMD EPYC).", "Our DFT code, r²SCAN DFPT Γ-point phonons, permittivity and Born charges with their ground state (8 atoms, 128 k-points, further k-points of its own for the field's response): 23 s on 16 vCPUs (AMD EPYC).", "pydefect, finite-size charge corrections, 8 runs: 2 to 3 s each on 4 vCPUs, summing to 20 s.", "Its runs, timed or not, include those on the perfect crystal, and the semilocal search for the defect's structures."]}}